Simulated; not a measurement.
{"compound": "Ga(C5H10NOS)(Et)2", "formula": "C9H20GaNOS", "g_per_mol": 260.0, "ligands_with_charges_guessed_from_their_bond_lengths": {"C5H10NOS": "CCN(CC)C(=O)[S-], bound by 1 S in the start", "Et": "C[CH2-], bound by 1 C in the start"}, "crystal": "This packing is hypothetical. The start is the measured structure of In(C5H10NOS)(Et)2 (at 203 K, Horley et al., 1998, doi:10.1039/a806622a; COD 7027085), with its In replaced by Ga. A real crystal of the compound, if there is one, may pack or join in another way, which would probably make it less volatile. As it's used here, it's in P2_1/c and is made of molecules, with 4 C9H20GaNOS in a primitive cell.", "method": "Plane-wave PAW DFT in VASP 6.6.1, at 520 eV, without spin–orbit coupling. rev-vdW-DF2 relaxed the crystal, with its cell and in its starting symmetry unless a mode at Γ proved clearly unstable, and the free molecule. r²SCAN-D4, r²SCAN+rVV10 and, in all but the dearest crystals, PBE0-D4 are single points on those structures. The compound is taken to stay this crystal and to evaporate whole: melting, other crystal forms, the loss of a ligand and decomposition weren't calculated, so a value doesn't show that it can be sublimed. Each molecule is in a cube that keeps it over 9 Å from its images, with a dipole correction. The crystal's k-mesh is 2×2×1 for its energies, in a primitive cell of 8.1×8.2×17.8 Å, and repeats over at least 10.5 Å for its relaxation. PBE0's exact exchange is cut off at 7 Å in both phases. No larger or smaller molecule was tried in the vapour. Its vibrations weren't calculated, so it has no vapour pressure, and the crystal's stability is untested.", "known_errors": ["In a check against measurements, rev-vdW-DF2 met our marks for enthalpies and temperatures, but missed our mark for changes between like compounds. They're mostly halides, carbonyls, cyclopentadienyls and β-diketonates, with no amide or alkoxide. Some vibrations, single points and gases' shapes were redone after its first scores.", "On 69 measured crystals the enthalpy's mean error was 13% in rev-vdW-DF2, 13% in r²SCAN-D4, 19% in r²SCAN+rVV10 and 11% in PBE0-D4, with biases of +8%, +3%, +17% and +3%. Part of that is the measurements', as two of one compound differ by 13% on average, in the 39 that have several. In rev-vdW-DF2 the change between 92 like pairs was off by 14 kJ/mol (81% of its mean size), with the right sign in 40 of the 53 changes of 10 kJ/mol or more.", "On 29, the kelvins at which a measured pressure is reached were off by 8%, 12%, 8% and 12%, in that order of methods, and the pressures by a mean 1.0, 1.6, 1.0 and 1.7 powers of ten. For the 16 metal-organics, hypothetical packings included, log10 of the calculated pressure over the measured one averaged +1.2, +1.9, +0.1 and +2.4, and 9 M(acac)3's entropies of sublimation were 12 to 20% too high, which r²SCAN+rVV10's high enthalpies offset.", "Hypothetical packings were off by 24% in 25 enthalpies and 15% in 6 temperatures, in rev-vdW-DF2. The worst temperature, ZrBr4's, was off by -44%.", "A second DFT program, our DFT code, repeated 44 early crystals' static energies on the same structures. It differed by a mean 1.5% in r²SCAN+rVV10, but was always lower in rev-vdW-DF2: by 4 to 7% for compounds with carbon, and by up to 18% for halides.", "In small crystals, 680 eV (six tested) or finer grids (five) moved the static energies by 0.6% at most. Another 3 Å on the least vacuum and the mesh's least repeat (eleven) moved them by up to 0.3%, or 2% in SbI3. A larger cell for the vibrations moved six crystals' entropies by up to 1.6%, and their lowest optical modes by up to 7%, but in 39 whose first cell had forces of over 0.04 eV/Å it moved the entropy by up to 6%, and in 17 of those a low mode by 10 to 58%. ", "For a random 30 early molecules of over 35 atoms, a longer search of the gas's shapes, from another seed, gained at most 0.6 kJ/mol (0.3% of the static energy). "], "spin": {"net_unpaired_electrons": "0", "about": "No other spin of the crystal's own molecule was calculated."}, "sublimation": [{"change": "Ga(C5H10NOS)(Et)2, crystal → Ga(C5H10NOS)(Et)2, gas", "static_energy_kJ_per_mol": {"rev-vdW-DF2": 104.7, "r²SCAN-D4": 100.2, "r²SCAN+rVV10": 113.0, "PBE0-D4": 98.0, "range": "15.0 kJ/mol, 14% of their mean size"}, "enthalpy_at_298_K_kJ_per_mol_guessed_as_2RT_less": {"rev-vdW-DF2": 99.7, "r²SCAN-D4": 95.2, "r²SCAN+rVV10": 108.0, "PBE0-D4": 93.1, "range": "14.9 kJ/mol, 15% of their mean size"}}], "parts_of_the_first_static_energy_kJ_per_mol": {"parting_the_rigid_molecules_in_rev-vdW-DF2": 200.1, "their_relaxing_in_the_gas_in_rev-vdW-DF2": -95.4, "the_D4_term_of_r²SCAN-D4": 64.8, "the_D4_term_of_PBE0-D4": 115.5}, "in_rev-vdW-DF2": {"mean_bonds_Å": {"relaxed_crystal": {"Ga–S": 2.386, "Ga–C": 1.989}, "gas": {"Ga–S": 2.428, "Ga–C": 1.977}}, "crystal": {"joining": "Unlike in its start, a metal is now within bonding distance of another molecule's atom, so the relaxed crystal's molecules are joined.", "density_g_per_cm3": 1.485, "short_contacts_between_molecules_Å": {"C···H": 2.63, "S···O": 3.15, "H···H": 2.16, "Ga···O": 2.09}, "space_group": "P2_1/c", "hall_symbol": "-P 2ybc", "cell_Å_and_degrees": [8.151, 8.058, 17.787, 90.0, 95.405, 90.0], "fractional_sites": "Ga 0.5644 0.3890 0.2134; S 0.4839 0.3430 0.3373; O 0.3735 0.6386 0.2931; N 0.2971 0.5526 0.4080; C 0.3779 0.5295 0.3456; C 0.2419 0.8219 0.4710; C 0.1581 0.3013 0.4539; C 0.9023 0.4174 0.2887; C 0.2090 0.4396 0.1519; C 0.1813 0.6911 0.4129; C 0.2970 0.4277 0.4682; C 0.7821 0.5006 0.2292; C 0.3814 0.3958 0.1308; H 0.1467 0.9179 0.4742; H 0.3547 0.8828 0.4554; H 0.2680 0.7685 0.5279; H 0.1631 0.2122 0.5009; H 0.1702 0.2329 0.4012; H 0.0363 0.3615 0.4494; H 0.0202 0.4853 0.2976; H 0.9322 0.2889 0.2733; H 0.8492 0.4109 0.3435; H 0.1161 0.4323 0.1024; H 0.1685 0.3553 0.1952; H 0.2045 0.5663 0.1745; H 0.0635 0.6377 0.4274; H 0.1578 0.7456 0.3564; H 0.2867 0.4950 0.5216; H 0.4173 0.3649 0.4736; H 0.8360 0.5115 0.1747; H 0.7552 0.6286 0.2462; H 0.4194 0.4842 0.0883; H 0.3815 0.2712 0.1048"}, "gas": {"Ga(C5H10NOS)(Et)2": {"search": "The learned potential OrbMol-v2 relaxed 40 shaken starts, with any groups turned, and no other isomer tried. DFT relaxed the shape that it has in the crystal's start, and the potential's lowest. They ended within 0.3 kJ/mol.", "ligand_atoms_at_bonding_distance": "Ga has 2 C and 1 O and 1 S", "dipole_D": 3.08, "structure_Å": "Ga -0.156 1.135 1.238; S 0.741 -1.098 0.909; O -0.444 0.569 -0.706; N 0.133 -1.386 -1.721; C 0.094 -0.604 -0.626; C -1.929 -1.204 -3.095; C 2.192 -2.719 -2.115; C 2.350 2.243 0.145; C -2.864 0.003 1.518; C -0.438 -0.894 -2.981; C 0.721 -2.726 -1.705; C 1.296 2.476 1.231; C -1.926 1.058 2.114; H -2.321 -0.846 -4.059; H -2.483 -0.704 -2.288; H -2.118 -2.287 -3.031; H 2.593 -3.744 -2.114; H 2.781 -2.116 -1.409; H 2.324 -2.303 -3.125; H 3.150 3.001 0.179; H 1.903 2.279 -0.861; H 2.825 1.255 0.253; H -2.419 -1.004 1.571; H -3.831 -0.033 2.047; H -3.075 0.210 0.457; H 0.126 -1.367 -3.800; H -0.267 0.189 -3.034; H 0.126 -3.355 -2.388; H 0.605 -3.137 -0.692; H 0.830 3.470 1.119; H 1.760 2.468 2.233; H -1.755 0.866 3.187; H -2.377 2.064 2.051"}}}, "run_times": ["r²SCAN single point on a molecule, to choose its spin, in VASP (33 atoms): 58 s on 16 vCPUs (Intel Xeon).", "rev-vdW-DF2 relaxation of a crystal and its cell in VASP (132 atoms): 1,370 s on 16 vCPUs (AMD EPYC).", "single points on a crystal, up to r²SCAN+rVV10, in VASP (132 atoms): 375 s on 16 vCPUs (AMD EPYC).", "single points on a crystal, up to PBE0, in VASP (132 atoms): 1,322 s on 16 vCPUs (AMD EPYC).", "rev-vdW-DF2 single point on a molecule in its crystal's shape, in VASP (33 atoms): 79 s on 16 vCPUs (Intel Xeon).", "a search of a molecule's shapes, with the learned potential OrbMol-v2 (33 atoms): 80 s on 8 vCPUs (Intel Xeon).", "rev-vdW-DF2 relaxation of a molecule in VASP, 2 runs (33 atoms): 344 to 1,904 s each on 16 vCPUs (AMD EPYC).", "single points on a molecule, up to r²SCAN+rVV10, in VASP (33 atoms): 318 s on 16 vCPUs (Intel Xeon).", "single points on a molecule, up to PBE0, in VASP (33 atoms): 179 s on 16 vCPUs (AMD EPYC)."]}